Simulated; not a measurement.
{"formula": "Ba2Pt12Ga7", "space_group": "P-6", "property": "orbital make-up of the electronic states", "method": {"name": "r²SCAN, with Löwdin's projections of the states", "program": "our DFT code", "known_error": "In our tests on 61 crystals, our DFT code and VASP agreed within 0.05 eV on a centre and 1 point on a share nine times in ten, but another choice of orbitals often changes a share by 10 to 60% of itself, and typically moves a centre by 0.1 eV, or by 0.3 for an early metal's d and 0.7 for a metal's p."}, "notes": ["Our DFT code projects the states on free atoms' orbitals, made orthogonal by Löwdin's method, and our own script averages over energy, so counts and shares are approximate.", "A shell's centre is the mean energy of the middle 80% of its filled states, over all its element's atoms, and its marks are the means around their 10% and 90% points. Its count includes its share of the bonds, so a formally empty shell has one too.", "Energies are from the Fermi level, and states are counted down to −12 eV, or −17 for Ba 5p, Ga 4s and Ga 4p. A shell may have gaps between its marks, so its centre is a mean and needn't be a level. Weight in a distant band can pull a mark far out, and the centre too.", "Densities of states are of both spins, and are converged to about 5%, except beside narrow peaks and in dips. Those at the Fermi level are averaged over about 0.1 eV, so beside a steep edge they take in its tail.", "The rest of the states lies in shells that aren't named, such as most elements' outer s, or in no orbital, as between the atoms. Most metals' empty p shells aren't projected on, so their neighbours' counts and shares take in part of that weight.", "The empty d shell of Ba is projected on for the shares, and not for the counts.", "The d shell of Ba is wide enough to take in part of the neighbours' states, so its weight at the Fermi level can be too high.", "These states are calculated without spin–orbit coupling, which would split Ba 5p and Pt 5d."], "structure": {"cell": {"a": 10.115, "c": 4.152}, "sites": [["Ba", "1a", 0, 0, 0], ["Ba", "1d", "1/3", "2/3", 0.5], ["Pt", "3j", 0.138, 0.3863, 0], ["Pt", "3j", 0.3871, 0.1935, 0], ["Pt", "3k", 0.0276, 0.7526, 0.5], ["Pt", "3k", 0.5605, 0.1363, 0.5], ["Ga", "1e", "2/3", "1/3", 0], ["Ga", "3j", 0.038, 0.5791, 0], ["Ga", "3k", 0.2739, 0.0189, 0.5]], "relaxed_in": "r²SCAN", "starting_structure": "a calculated one from the Alexandria database"}, "values": {"filled_shells": {"Ba 5p": {"electrons_per_atom": 5.9, "centre_eV": -13.04, "lower_mark_eV": -13.3, "upper_mark_eV": -10.8}, "Pt 5d": {"electrons_per_atom": 9.1, "centre_eV": -3.35, "lower_mark_eV": -5.5, "upper_mark_eV": -1.5}, "Ga 4s": {"electrons_per_atom": 1.2, "centre_eV": -7.2, "lower_mark_eV": -9.5, "upper_mark_eV": -1.7}, "Ga 4p": {"electrons_per_atom": 2.2, "centre_eV": -4.1, "lower_mark_eV": -7.7, "upper_mark_eV": -0.8}}, "states_at_the_fermi_level_per_eV_per_atom": 0.4, "mean_states_per_eV_per_atom_in_ranges_from_the_fermi_level": {"−1.5 to 0 eV": 0.46, "−0.3 to 0 eV": 0.39, "0 to 0.3 eV": 0.39, "0 to 1.5 eV": 0.36}, "shares_at_the_fermi_level_percent": {"Pt 5d": 42, "Ga 4p": 27, "Ba 5d": 9, "Ga 4s": 8, "the rest": 15}, "states_at_the_fermi_level_per_eV_per_atom_of_its_element": {"Ba 5d": 0.36, "Pt 5d": 0.3, "Ga 4s": 0.099, "Ga 4p": 0.32}}, "ground_state": {"method": "r²SCAN", "program": "our DFT code", "energy_above_hull_meV_per_atom": 64, "magnetic_order": "none"}, "notes_on_the_results": {"notes": ["Within 1.5 eV of the Fermi level the density of states, per eV and atom and averaged over about 0.1 eV, is highest (0.75) at the lower end of that range. Within 1.5 eV of the Fermi level it is lowest (0.24) at +1.20 eV."]}, "run_times": {"this_property": ["Our DFT code, r²SCAN single point with density of states, 2 runs (21 atoms, 144 k-points, 1,024-point k-mesh for the density of states): 2.9 to 3.3 min each on 16 vCPUs (Intel Xeon).", "Of these, the runs added for the analysis of the shells (methods run: r²SCAN) used 46 vCPU-minutes.", "Of these, the runs added for the analysis of the Fermi level (methods run: r²SCAN) used 53 vCPU-minutes.", "A calculation may also rest on runs that weren't added for it."]}}